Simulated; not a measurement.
{"step": "Si2Cl6* → 2 SiCl3*", "covered_by": "Me-amd*, 3 in the cell, or 1.9 a nm²", "abbreviations": {"Me-amd": "N,N'-dimethylacetamidinate, C4H9N2"}, "face": "NiSi(111)", "about": "Part of a network of reactions for the thermal atomic layer deposition of NiSi on itself. The slab was cut from the crystal at rev-vdW-DF2's lattice (a = 5.156, b = 3.364, c = 5.600 Å), and is 8.2 Å thick, with its lowest 57% of atoms held and Ni and Si outermost. In rev-vdW-DF2 it had the lowest surface energy, by only 1 to 3%, of 39 endings of 9 low-index faces that aren't polar, each in its smallest cell, at chemical potentials midway between those of the film's equilibria with its two neighbouring solids. In rev-vdW-DF2's tests of this slab with Cl, CO and an adatom, a finer k-mesh than the energies' moved an energy of adsorption by up to 0.01 eV (0.8%), a wider cell (where the site was the same) by 0.009 eV (0.7%), and more held layers by 0.03 eV (2.3%), where the percentages are of those energies' mean size.", "method": "Plane-wave PAW DFT in our DFT code. rev-vdW-DF2 made the structures and vibrations, from starts that learned potentials proposed, and r²SCAN+rVV10, optB88-vdW and RPBE are single points on those structures. optB88-vdW is close kin to rev-vdW-DF2, so their agreement shows little. RPBE has no dispersion, so it binds large fragments too weakly, to the slab and to each other. A star marks what is adsorbed. Energies are electronic, with no zero-point energy unless they say so. PET-MAD ran with D3 dispersion. The slab is Ni56Si64, with its lowest 68 atoms held, in a cell of 1.54 nm² by 27.5 Å, with a dipole correction. Its k-mesh is 2×2 shifted for structures and 3×3 shifted for energies, which are extrapolated from a Gaussian smearing of 0.2 eV. Each energy had a search for lower electronic states. rev-vdW-DF2's also tested for a magnet, and the other methods have spin only where it found one. In a bond or a structure the slab's atoms are marked (s) and the layer's (l), and z is from the slab's highest atom under the layer alone. Atoms count as bonded within 1.22 times the sum of their covalent radii plus 0.1 Å, and hollows of different stacking aren't told apart. Wavenumbers are with the slab held still, so by the reduced mass the stretch of a bond to one of its atoms is too low, by up to about half where that atom is much the lighter. The layer is held still too, so the stretch of a heavy atom's bond to one of its light atoms can be several times too low. The layer's copies are spectators, and whatever the equation names is added to them. Every structure has that same count, which stay whole on the slab but are arranged anew, and its energy is taken against the layer alone, as its own search arranged it, which needn't be the lowest way. What is added can squeeze the spectators into the rest of a small cell, which can cost more than on a wide face at this coverage. Only a metal atom that is added, bare or in a complex, may bond to spectators, and not if one of its ligands is their like. Any other bond to one counts as another species, and so as another step. Whether such a layer would form, or last at a process's temperature, isn't tested here. Each reactant and product is at its lowest found, in a cell of its own with the whole layer. But Si2Cl6* was sought by landing the free molecule, so a lower form may lie behind a barrier. A path may pass through such a form, and the values still count from the given one.", "the_layer_alone_in_rev-vdW-DF2": {"copies_by_their_bonds": {"C to 1 Si; N to 1 Si (×2)": 2, "N to 1 Si (×2)": 1}}, "search": "The learned potential PET-MAD began 36 scans and 80 guesses with the bonds half made, and refined the lowest. DFT tried 1 of its lowest paths, and a lower one may exist. Moves between sites, of the spectators too, are taken to be faster than the step.", "known_errors": ["Against 15 barriers of small molecules on Ru, Rh, Ir and NiAl, derived from measurements (three are those of functionals that match molecular beams, one of them RPBE), the mean absolute error was 0.41 eV (46% of the mean size) in rev-vdW-DF2, 0.50 (55%) in r²SCAN+rVV10, 0.35 (39%) in optB88-vdW and 0.16 (18%) in RPBE. On average rev-vdW-DF2 put the 7 from the gas 0.56 eV (77%) too low, the 5 splittings on the surface 0.29 eV (31%) too low and the 3 recombinations 0.28 eV (22%) too high. In rev-vdW-DF2, 29 differences between them of over 0.2 eV (0.87 on average) were 58% off, and 86% had the right sign. So rev-vdW-DF2 missed our pass mark (0.2 eV and 25%, with differences under 50% off and 85% right in sign). RPBE met it. Trends between faces are barely tested. No measured case had a halogen, a precursor or a large ligand, or was on Mo or a silicide.", "That check is of clean faces. Among spectators only two values were checked, water's binding among O on Ru and CO's barrier to burning among O on Rh (with 0.44 of a layer, against the measured 0.5), and the mean absolute error was 0.18 eV (20% of the mean size) in rev-vdW-DF2, 0.33 (37%) in r²SCAN+rVV10, 0.18 (21%) in optB88-vdW and 0.27 (30%) in RPBE. These are too few for a pass.", "A lower arrangement may exist. A fragment that is no step's reactant has seldom had such a start.", "It found one for 1 of the 2 that had none.", "In 14 random cases with no spin in the narrower cells, VASP's r²SCAN+rVV10 gave the saddles' heights over their two ends within 0.008 eV of this program's on average (1.0% of their mean size), and 0.04 eV at worst."], "outcome": "On the lowest proposed path DFT couldn't converge this step's saddle, so the barrier is only an estimate, which may be too high or too low. The top is no stationary point: DFT relaxed it with its reacting coordinates held where PET-MAD's path was highest, and with springs on any other bond within the adsorbate that was about to part. Its distances from the slab were held too, as a first relaxation slid away from that point or was otherwise unsound. ", "in_rev-vdW-DF2": {"apart": {"Si2Cl6*": "it lies clear of the slab"}, "at_the_top": {"bonds_to_the_slab_Å": "none, and the nearest contact is 2.66 Å", "own_bonds_Å": {"Cl1–Si2": 2.07, "Si2–Cl3": 2.06, "Si2–Cl4": 2.05, "Si2–Si5": 2.48, "Si5–Cl6": 2.06, "Si5–Cl7": 2.08, "Si5–Cl8": 2.09}, "bader_charge_e": -0.29, "bader_charges_e": {"Cl1": -0.73, "Si2": 2.09, "Cl3": -0.74, "Cl4": -0.73, "Si5": 2.03, "Cl6": -0.74, "Cl7": -0.73, "Cl8": -0.74}, "work_function_eV": {"the_layer_alone": 3.22, "with_it": 3.48}, "wavenumbers_cm-1": "52i 30 35 41 54 60 67 78 89 95 120 126 139 161 180 199 217 276 408 469 504 527 548 559", "to_the_nearest_spectators_Å": ["Cl3–H(l) 2.60", "Cl6–C(l) 3.18", "Cl4–C(l) 3.35"], "structure_Å": "Cl1 0.00 0.00 5.48; Si2 0.33 -0.56 3.51; Cl3 -1.51 -1.15 2.81; Cl4 1.01 1.17 2.63; Si5 1.92 -2.46 3.54; Cl6 3.84 -1.77 3.82; Cl7 1.86 -4.21 2.42; Cl8 1.36 -3.25 5.39; H(l) -3.55 0.45 2.60; C(l) 6.56 -2.83 2.55; C(l) -0.02 4.34 2.26"}}, "notes": ["Some of the clean face's values are from a cell of another width.", "The clean face's top is no saddle.", "In RPBE the reactant lies above the free molecule at this structure, so barriers and rates from that state mean little there."], "run_times": ["a search for a fragment's layers with the learned potential PET-MAD (240 atoms): 5,788 s on 16 vCPUs (AMD EPYC).", "anneals by molecular dynamics, and relaxations with a learned potential, and not DFT (165 atoms): 123 s on one shared H100.", "relaxations with a learned potential, and not DFT (165 atoms): 2 s on one shared H100.", "rev-vdW-DF2 relaxation of a slab in our DFT code, 5 runs (165 atoms): 231 to 786 s each on 16 vCPUs (AMD EPYC, Intel Xeon).", "rev-vdW-DF2 single point on a slab in our DFT code, with a search for lower electronic states, 3 runs (165 to 173 atoms): 83 to 1,077 s each on 16 vCPUs (AMD EPYC, Intel Xeon).", "a search for a fragment's poses with the learned potential PET-MAD (128 atoms): 609 s on 16 vCPUs (AMD EPYC).", "a search for a step's saddles with the learned potential PET-MAD, 2 runs (128 to 173 atoms): 4,115 to 7,228 s each on 16 vCPUs (AMD EPYC, Intel Xeon).", "a search for a fragment's poses among spectators with the learned potential PET-MAD (173 atoms): 1,766 s on 16 vCPUs (AMD EPYC).", "rev-vdW-DF2 search for a saddle and its ends in our DFT code, with the learned potential PET-MAD choosing the steps (173 atoms): 8,831 s on 16 vCPUs (Intel Xeon).", "r²SCAN+rVV10 single point on a slab in our DFT code, with a search for lower electronic states, 2 runs (165 to 173 atoms): 395 to 773 s each on 16 vCPUs (AMD EPYC, Intel Xeon).", "optB88-vdW single point on a slab in our DFT code, with a search for lower electronic states, 2 runs (165 to 173 atoms): 149 to 177 s each on 16 vCPUs (AMD EPYC, Intel Xeon).", "RPBE single point on a slab in our DFT code, with a search for lower electronic states, 2 runs (165 to 173 atoms): 89 to 126 s each on 16 vCPUs (AMD EPYC).", "rev-vdW-DF2 relaxation of a held top in our DFT code, with the learned potential PET-MAD choosing the steps (173 atoms): 213 s on 16 vCPUs (Intel Xeon).", "rev-vdW-DF2 force constants of an adsorbate by finite differences in our DFT code, 2 runs (173 atoms): 1,441 to 2,018 s each on 16 vCPUs (Intel Xeon)."]}